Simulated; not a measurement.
{"formula": "Sr3In2(SeO3)6", "space_group": "R-3c", "property": "refractive index and optical absorption", "method": {"name": "r²SCAN by independent particles, moved to HSE06's gap, without excitons, local fields, phonons or spin–orbit coupling", "program": "dft", "known_error": "In our tests on 54 crystals with direct gaps over 1.2 eV, it missed the refractive index measured below the gap by 3% on average, while Abbe numbers were about a quarter too high, and absorption near the edge was often only half the measured."}, "notes": ["Local fields, which are strong in a molecule or a molecular ion, would lower the index most along its bonds, and can halve the birefringence.", "Coordinates of k are in the reciprocal axes of the conventional cell.", "The remaining notes are on the crystal's structure and ground state.", "The gap in r²SCAN is typically 20 to 30% too narrow, by our tests."], "structure": {"cell": {"a": 8.906, "c": 41.108}, "sites": [["Sr", "18e", 0.4134, 0, 0.25], ["In", "6a", 0, 0, 0.25], ["In", "6b", 0, 0, 0], ["Se", "36f", 0.0075, 0.2927, 0.803], ["O", "36f", 0.0526, 0.2112, 0.0321], ["O", "36f", 0.0669, 0.2429, 0.3903], ["O", "36f", 0.1013, 0.2236, 0.2179]], "relaxed_in": "r²SCAN", "starting_structure": "a guess, made by putting other elements into another crystal's structure, and relaxing or resizing it with learned potentials"}, "values": {"refractive_index_at_long_wavelengths": 1.78, "electronic_permittivity": 3.18, "refractive_index_at_589_nm": 1.81, "refractive_index_at_589_nm_by_polarisation": {"across c": 1.85, "along c": 1.73}, "birefringence_at_long_wavelengths": 0.109, "birefringence_at_589_nm": 0.117, "abbe_number": 39, "onset_of_direct_absorption_at_1_per_μm_eV": 5.39, "onset_above_band_gap_eV": 0.07, "onset_of_direct_absorption_at_10_per_μm_eV": 6.13, "direct_absorption_at_589_nm_per_μm": 0, "efficiency_of_an_ideal_solar_cell_0.5_μm_thick_by_direct_absorption_percent": 0.0}, "ground_state": {"method": "r²SCAN", "program": "dft", "energy_above_hull_meV_per_atom": 0, "magnetic_order": "none"}, "notes_on_the_results": {"notes": ["Every transition is moved up by 0.98 eV, which makes the least direct gap 5.38 eV, as in HSE06. The band gap in HSE06 is 5.33 eV, and without phonons nothing is absorbed between the two.", "The transition across r²SCAN's least direct gap, at a point near k = (0, 0, 0.94), is weak: its Kane energy 2|p|²/m is 0.42 eV, as a mean over polarisations (0.55 across c and 0.14 along c). Several states lie at each end, and the Kane energy is summed over those at one end. The first transition at that point whose mean Kane energy is 1 eV or more lies 0.96 eV higher.", "The polarisations' onsets lie close together: their spread, from where one reaches 1 per μm to where all do, is 0.01 eV.", "Up to 12 eV, the mean ε₂, smoothed by 0.1 eV, has peaks of 0.62 at 5.7 eV, 3.5 at 7.1 eV and 3.6 at 11.6 eV.", "The onsets share the error of HSE06's gap. In our tests on crystals other than halides to which it gave 4 to 6 eV, HSE06 missed 14 measured band gaps by 0.4 eV on average, nearly always too narrow, and 28 edges of absorption by as much, either way."]}, "run_times": {"this_property": ["HSE06 single point with band energies (58 atoms, 4 k-points, bands at 3 k-points): 55 s on 32 vCPUs (Intel Xeon).", "r²SCAN single point with independent-particle optics (58 atoms, 25 k-points, 481 bands, k·p interpolation between the k-points): 49 s on 16 vCPUs (AMD EPYC).", "r²SCAN single point with independent-particle optics (58 atoms, 25 k-points, 1 k-point for the optics, 136 empty bands): 26 s on 16 vCPUs (AMD EPYC).", "Together these used 49 vCPU-minutes."]}}